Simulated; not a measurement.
{"formula": "ScTiCu4ZnAl", "space_group": "P4/mmm", "property": "plasma frequency and Fermi velocity", "method": {"name": "r²SCAN", "program": "The DFT code and BoltzTraP2 26.3.1", "known_error": "In our tests on 28 metals, its plasma frequencies missed the measured ones by 13% in the median and were mostly too high, most of all in the magnets Fe and FeSn, at 1.7 and 2.6 times the measured."}, "notes": ["BoltzTraP2 interpolated the bands from 180 irreducible k-points. The sums over the Fermi surface are at 300 K, without spin–orbit coupling. The plasma frequency is Drude's, unscreened. All electrons are taken to have one mean free path λ, which isn't calculated. Correlations that make electrons heavier are left out."], "structure": {"cell": {"a": 4.251, "c": 6.124}, "sites": [["Sc", "1a", 0, 0, 0], ["Ti", "1d", 0.5, 0.5, 0.5], ["Cu", "4i", 0, 0.5, 0.2652], ["Zn", "1c", 0.5, 0.5, 0], ["Al", "1b", 0, 0, 0.5]], "relaxed_in": "r²SCAN", "starting_structure": "a calculated one from the Open Quantum Materials Database"}, "values": {"plasma_frequency_eV": 4.15, "rms_fermi_velocity_1e5_m_per_s": 5.19, "resistivity_times_mean_free_path_1e-16_ohm_m2": 15.6, "lowest_plasma_frequency_eV": 4.1, "highest_plasma_frequency_eV": 4.24, "resistivity_times_mean_free_path_along_best_axis_1e-16_ohm_m2": 15.6, "resistivity_times_mean_free_path_along_worst_axis_1e-16_ohm_m2": 15.8}, "ground_state": {"method": "r²SCAN", "program": "dft", "energy_above_hull_meV_per_atom": 2, "magnetic_order": "none"}, "notes_on_the_results": {"notes": ["The plasma frequency is 4.10 eV in the ab plane and 4.24 along c, with a root mean square of 4.15. On their own k-mesh, these sums have 0.34 states per eV and atom at the Fermi level.", "The resistivity times λ is 15.6 × 10⁻¹⁶ Ω m² in the ab plane and 15.8 along c, with a harmonic mean of 15.6."]}, "run_times": {"this_property": ["r²SCAN single point with band energies, 2 runs (8 atoms, 392 k-points): 13 s (bands at 75 k-points) and 21 s (bands at 180 k-points) on 4 vCPUs (AMD EPYC).", "r²SCAN single point with band energies (8 atoms, 392 k-points, bands at 320 k-points): 14 s on 16 vCPUs (AMD EPYC).", "BoltzTraP2, band interpolation and Boltzmann transport, 2 runs (8 atoms, 5 bands): 6 s (75 irreducible k-points) and 6 s (180 irreducible k-points) on 4 vCPUs (Intel Xeon).", "Together these used 6.8 vCPU-minutes."]}}